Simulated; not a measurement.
{"material": "amorphous SiO₂/largely crystalline HfO₂ with an oxide layer of 75% Gd and 25% Ba", "family": "dipole layers between amorphous silica and largely crystalline hafnia", "design": {"dopant": "Ba", "codopant": "Gd", "share": 75}, "added_cations_1e14_per_cm2": {"Ba": 1.81, "Gd": 5.44}, "method": "Learned potentials made this structure. NEP89 quenched the two films, and PET-MAD relaxed them, and then, with every mass set to 25 u, melted the middle of the stack at 5000 K, held it at 3200 K for 4.5 ps, cooled it to 1400 K in 9 ps and then to 100 K, and relaxed it. r²SCAN in VASP at 420 eV (PAW, Γ point, dipole correction) then relaxed it for up to 12 steps, towards 0.12 eV/Å. Atoms tagged 0 stayed where the potentials put them, and those tagged 2 moved as one body. A threshold shift is the vacuum step of a blank, which is the same stack with a layer of HfO₂, less this stack's. The learned potential is poor for open 4f shells, so it melted Y in place of Gd, and only the DFT relaxation tells the two apart. There Gd is trivalent, with its 4f electrons held in the core, so their levels are left out of the gap. Our DFT code has no PAW file of Eu, Gd or Yb with 4f in the core, so VASP calculated these cells. The undoped ones are our DFT code's.", "check_against_measurements": "This method missed its check: for six elements, differences between mean shifts were 0.32 V off, where 0.25 was allowed and predicting no change gives 0.44. That supports a large change's direction, and not its size. The other quantities are unchecked. No measured shift was compared for Ba. Measured with Gd alone, in other stacks: about −0.35 V from a cap of unknown dose, though +0.11 V without the gate's silicon overlayer (Caraveo-Frescas et al., Applied Physics Letters, 2012).", "limits": "There is no silicon channel, gate metal or fixed charge, and the layer was put at the interface by hand. The potentials have no explicit long-range electrostatics. PET-MAD's energies favour large dipoles more than r²SCAN's do, so it probably exaggerates differences between layers. The slab's free faces can set its gap. The melt's height is fixed by an assumed volume for each oxide, which the added thickness mostly repeats.", "note": "This is one small glass. Its step scatters from glass to glass by 0.6 to 1.2 V, depending on the layer, so only the mean of many is a prediction. A state's shares are of its weight inside VASP's PAW spheres, and another division would give other shares.", "zero_of_the_shifts": "The blank only adds HfO₂ to HfO₂, which should shift nothing, yet its vacuum step lies 0.26 ± 0.05 V from that of the stack with no layer, for an unknown cause. So the zero of these shifts is unsure by about that much, and those from the blank were mostly more negative than the measured ones.", "threshold_shift_of_all_cells_V": {"mean": -0.857, "standard_error": 0.074, "cells": 128, "mean_from_the_stack_with_no_layer": -0.592}, "r2SCAN": {"vacuum_step_hafnia_less_silica_eV": -0.355, "slab_gap_eV": 3.952, "highest_filled_state_shares": {"Si": 0.0, "O": 0.94, "Hf": 0.06, "Gd": 0.0, "Ba": 0.0}, "lowest_empty_state_shares": {"Si": 0.02, "O": 0.22, "Hf": 0.26, "Gd": 0.44, "Ba": 0.06}, "threshold_shift_V": -1.246, "largest_force_left_eV_per_angstrom": 0.128, "dopants": {"Ba": {"effective_coordination_number": 6.21, "oxygen_bond_angstrom": 2.765, "share_of_its_oxygens_on_Si": 0.71, "share_of_its_oxygens_on_Hf": 0.21}, "Gd": {"effective_coordination_number": 4.96, "oxygen_bond_angstrom": 2.275, "share_of_its_oxygens_on_Si": 0.41, "share_of_its_oxygens_on_Hf": 0.5}}, "Si_O_Si_bridges": 42, "oxygens_on_one_Si": 12, "O_O_bonds": 0}, "structure_from_the_learned_potentials": {"cell_angstrom": [10.5, 10.5, 29.0], "elements": "Si Si Si Si O Si O O O O O O O O Si O Si O O O O Si Si O Si O Si Si O Si O Si O O Si O O Si Si O Si O O O Si O Si O O O O O O O O Si O O O Si O O O O O O Si O O O Si O O O O Hf Hf Hf O O Hf O Hf O Hf O O Hf O O Hf Hf O O Hf Hf O O Hf Hf O O O O Hf O O Hf O Hf O O Hf O O O O O O O Hf O O O O Hf Hf O O O O O Hf Hf O O O O O O O O Hf Hf Gd O O O Gd O O O Ba O O Gd Ba Gd Gd Gd O O O", "tags": "1011010101001010100110011001000000101001000111001101111100101101010111101222222221111221111221211111112211122121212122121112112122111222121222221111111111111111111", "positions_angstrom": [[0.957, 8.5, 17.165], [0.029, 0.477, 6.093], [4.34, 1.164, 10.852], [1.451, 1.024, 9.76], [0.359, 4.674, 5.454], [10.103, 3.46, 10.588], [9.82, 3.483, 7.476], [4.798, 1.227, 12.39], [0.684, 6.24, 7.663], [7.149, 9.568, 12.316], [0.181, 1.954, 5.441], [3.672, 9.9, 7.745], [10.338, 7.285, 10.113], [10.15, 7.222, 5.465], [4.465, 3.872, 9.378], [7.643, 7.976, 5.542], [10.343, 6.042, 9.064], [6.54, 6.491, 7.341], [8.519, 3.264, 5.173], [4.96, 10.44, 9.974], [1.486, 8.01, 12.064], [5.299, 6.483, 8.352], [2.772, 0.63, 7.144], [4.245, 4.022, 12.456], [8.388, 10.083, 11.404], [7.267, 3.893, 7.395], [9.726, 9.904, 8.614], [3.125, 4.832, 11.657], [4.418, 3.445, 7.844], [9.18, 8.419, 5.969], [9.658, 9.838, 5.293], [4.358, 3.107, 6.274], [4.987, 6.878, 5.262], [2.139, 1.494, 8.372], [0.511, 3.925, 13.343], [1.559, 10.446, 6.301], [3.934, 8.687, 12.616], [0.732, 6.16, 6.033], [6.57, 6.749, 5.752], [5.267, 7.995, 8.948], [3.713, 6.039, 5.925], [9.44, 8.628, 7.588], [3.912, 6.239, 7.529], [5.032, 2.538, 10.166], [4.245, 9.241, 9.137], [3.445, 6.415, 11.525], [8.556, 4.02, 8.35], [9.779, 0.637, 7.537], [3.486, 8.038, 19.401], [9.824, 6.751, 12.793], [2.232, 6.563, 5.532], [0.431, 2.121, 10.334], [5.42, 5.23, 9.43], [8.642, 1.062, 12.059], [8.608, 3.311, 9.837], [10.417, 7.753, 11.71], [7.074, 5.351, 5.102], [8.817, 5.601, 8.673], [9.831, 3.737, 12.175], [9.993, 3.36, 5.864], [0.355, 4.73, 9.912], [2.707, 1.009, 10.806], [3.708, 4.437, 5.577], [0.641, 10.128, 9.452], [3.584, 1.677, 6.185], [1.735, 4.736, 12.55], [7.146, 3.866, 5.77], [3.069, 4.243, 10.118], [3.04, 8.625, 10.028], [8.528, 10.001, 9.742], [3.012, 7.999, 11.523], [5.812, 2.971, 5.54], [6.824, 0.852, 14.759], [0.788, 6.654, 23.845], [7.791, 6.653, 23.838], [4.291, 0.035, 22.368], [6.04, 2.699, 23.468], [7.79, 0.037, 22.369], [6.04, 4.17, 22.075], [9.543, 6.698, 21.882], [9.54, 2.699, 23.475], [3.926, 4.439, 15.152], [2.65, 9.844, 19.548], [5.781, 4.651, 17.798], [2.61, 6.194, 19.404], [6.042, 6.697, 21.882], [9.541, 4.17, 22.084], [3.532, 0.888, 16.834], [9.842, 4.327, 18.227], [4.297, 5.307, 20.251], [4.561, 8.151, 17.48], [7.791, 5.284, 22.365], [7.786, 3.847, 23.895], [7.242, 2.589, 19.171], [0.791, 5.286, 22.371], [9.426, 10.274, 19.245], [10.18, 9.491, 17.404], [4.765, 2.677, 19.858], [8.039, 8.454, 17.247], [2.617, 2.756, 20.028], [7.616, 10.443, 17.776], [0.755, 10.131, 20.182], [2.537, 1.45, 21.885], [2.539, 9.423, 22.084], [5.963, 0.943, 19.582], [6.366, 7.639, 17.808], [2.42, 2.57, 16.375], [0.788, 0.037, 22.371], [6.042, 1.447, 21.885], [6.057, 4.298, 19.656], [2.537, 6.701, 21.887], [8.418, 8.652, 15.248], [4.29, 5.285, 22.366], [0.725, 2.944, 20.386], [4.292, 6.652, 23.841], [9.72, 1.652, 18.491], [9.539, 9.421, 22.079], [4.291, 3.844, 23.893], [4.283, 0.097, 20.386], [6.041, 9.419, 22.078], [3.991, 4.158, 17.058], [7.709, 0.15, 20.292], [3.527, 6.31, 17.411], [0.79, 1.404, 23.846], [9.074, 6.67, 17.134], [9.654, 6.354, 19.107], [2.54, 2.699, 23.471], [5.023, 2.224, 17.013], [7.789, 9.095, 23.896], [0.787, 9.097, 23.896], [0.778, 5.684, 20.214], [0.948, 7.849, 15.685], [9.381, 3.175, 19.772], [2.539, 7.949, 23.472], [4.291, 9.094, 23.895], [0.79, 3.847, 23.898], [8.86, 8.231, 19.223], [7.79, 1.404, 23.844], [2.512, 1.25, 18.736], [4.29, 1.402, 23.84], [2.54, 4.171, 22.082], [9.54, 1.45, 21.888], [6.041, 7.947, 23.468], [9.539, 7.948, 23.468], [8.744, 0.146, 14.197], [4.699, 8.511, 15.552], [1.154, 2.532, 13.807], [2.551, 4.199, 18.595], [3.31, 2.613, 14.03], [9.706, 9.214, 11.926], [0.968, 7.343, 18.352], [8.024, 5.029, 20.119], [6.9, 2.922, 12.228], [9.2, 1.855, 15.614], [4.792, 10.224, 18.047], [7.303, 1.781, 16.708], [3.1, 6.802, 14.515], [9.683, 6.803, 14.947], [5.315, 9.907, 13.792], [0.234, 2.996, 16.57], [2.332, 9.422, 17.408], [10.499, 4.654, 14.718], [3.755, 0.645, 14.903]]}, "structure_after_r2SCAN": {"cell_angstrom": [10.5, 10.5, 29.0], "elements": "Si Si Si Si O Si O O O O O O O O Si O Si O O O O Si Si O Si O Si Si O Si O Si O O Si O O Si Si O Si O O O Si O Si O O O O O O O O Si O O O Si O O O O O O Si O O O Si O O O O Hf Hf Hf O O Hf O Hf O Hf O O Hf O O Hf Hf O O Hf Hf O O Hf Hf O O O O Hf O O Hf O Hf O O Hf O O O O O O O Hf O O O O Hf Hf O O O O O Hf Hf O O O O O O O O Hf Hf Gd O O O Gd O O O Ba O O Gd Ba Gd Gd Gd O O O", "tags": "1011010101001010100110011001000000101001000111001101111100101101010111101222222221111221111221211111112211122121212122121112112122111222121222221111111111111111111", "positions_angstrom": [[1.25, 8.426, 16.944], [0.029, 0.477, 6.093], [4.407, 1.154, 10.789], [1.477, 1.024, 9.77], [0.359, 4.674, 5.454], [10.119, 3.459, 10.58], [9.82, 3.483, 7.476], [4.912, 1.198, 12.309], [0.684, 6.24, 7.663], [7.071, 9.41, 12.034], [0.181, 1.954, 5.441], [3.672, 9.9, 7.745], [10.365, 7.336, 10.026], [10.15, 7.222, 5.465], [4.499, 3.864, 9.366], [7.643, 7.976, 5.542], [10.342, 6.046, 9.051], [6.54, 6.491, 7.341], [8.519, 3.264, 5.173], [5.001, 10.429, 9.914], [1.46, 8.004, 12.042], [5.299, 6.483, 8.352], [2.772, 0.63, 7.144], [4.312, 4.056, 12.302], [8.356, 10.016, 11.313], [7.267, 3.893, 7.395], [9.726, 9.904, 8.614], [3.135, 4.815, 11.541], [4.418, 3.445, 7.844], [9.18, 8.419, 5.969], [9.658, 9.838, 5.293], [4.358, 3.107, 6.274], [4.987, 6.878, 5.262], [2.139, 1.494, 8.372], [0.627, 3.804, 13.282], [1.559, 10.446, 6.301], [3.963, 8.629, 12.554], [0.732, 6.16, 6.033], [6.57, 6.749, 5.752], [5.258, 7.988, 8.942], [3.713, 6.039, 5.925], [9.44, 8.628, 7.588], [3.912, 6.239, 7.529], [5.079, 2.526, 10.117], [4.243, 9.233, 9.124], [3.38, 6.405, 11.392], [8.556, 4.02, 8.35], [9.779, 0.637, 7.537], [3.812, 7.893, 19.122], [9.78, 6.641, 12.611], [2.232, 6.563, 5.532], [0.478, 2.14, 10.332], [5.431, 5.232, 9.422], [8.623, 0.984, 11.97], [8.629, 3.306, 9.834], [10.406, 7.724, 11.635], [7.074, 5.351, 5.102], [8.817, 5.601, 8.673], [9.88, 3.66, 12.185], [9.993, 3.36, 5.864], [0.35, 4.754, 9.93], [2.763, 1.017, 10.79], [3.708, 4.437, 5.577], [0.634, 10.146, 9.464], [3.584, 1.677, 6.185], [1.79, 4.664, 12.473], [7.146, 3.866, 5.77], [3.055, 4.2, 10.023], [3.014, 8.66, 10.006], [8.503, 9.986, 9.671], [2.982, 7.993, 11.486], [5.812, 2.971, 5.54], [7.093, 0.902, 14.556], [1.172, 6.561, 23.532], [8.175, 6.56, 23.525], [4.675, -0.058, 22.054], [6.424, 2.606, 23.155], [8.174, -0.056, 22.056], [6.424, 4.077, 21.762], [9.927, 6.605, 21.569], [9.924, 2.606, 23.161], [4.434, 4.225, 14.957], [3.06, 9.716, 19.295], [6.222, 4.436, 17.5], [2.947, 6.06, 19.121], [6.426, 6.604, 21.569], [9.925, 4.077, 21.771], [3.817, 0.755, 16.656], [10.174, 4.292, 18.036], [4.661, 5.204, 19.937], [4.903, 7.99, 17.248], [8.175, 5.192, 22.052], [8.17, 3.754, 23.582], [7.622, 2.52, 19.014], [1.175, 5.194, 22.057], [9.83, 10.217, 19.054], [10.481, 9.443, 17.185], [5.12, 2.603, 19.582], [8.325, 8.451, 17.094], [2.985, 2.652, 19.77], [7.814, 10.439, 17.576], [1.155, 10.049, 19.914], [2.921, 1.357, 21.572], [2.923, 9.33, 21.771], [6.355, 0.855, 19.286], [6.701, 7.549, 17.638], [2.802, 2.502, 16.14], [1.172, -0.056, 22.058], [6.426, 1.354, 21.572], [6.428, 4.203, 19.398], [2.921, 6.608, 21.574], [8.667, 8.653, 15.108], [4.674, 5.192, 22.053], [1.099, 2.85, 20.127], [4.676, 6.559, 23.528], [10.048, 1.594, 18.281], [9.923, 9.328, 21.766], [4.675, 3.751, 23.58], [4.689, 0.005, 20.086], [6.425, 9.326, 21.765], [4.381, 3.984, 16.855], [8.087, 0.071, 20.02], [3.881, 6.138, 17.154], [1.174, 1.311, 23.532], [9.333, 6.65, 16.976], [9.985, 6.317, 18.915], [2.924, 2.606, 23.158], [5.333, 2.025, 16.905], [8.173, 9.002, 23.582], [1.171, 9.004, 23.583], [1.134, 5.574, 19.944], [1.244, 7.741, 15.478], [9.747, 3.124, 19.57], [2.923, 7.856, 23.159], [4.675, 9.001, 23.582], [1.174, 3.754, 23.585], [9.213, 8.213, 19.015], [8.174, 1.311, 23.531], [2.846, 1.14, 18.503], [4.674, 1.309, 23.527], [2.924, 4.078, 21.769], [9.924, 1.357, 21.575], [6.425, 7.854, 23.155], [9.923, 7.855, 23.155], [9.069, 0.173, 14.079], [5.04, 8.275, 15.321], [1.283, 2.394, 13.673], [2.876, 4.074, 18.332], [3.488, 2.469, 13.866], [9.683, 9.172, 11.877], [1.281, 7.259, 18.12], [8.377, 4.973, 19.869], [6.961, 2.905, 12.275], [9.522, 1.838, 15.451], [5.017, 10.014, 17.786], [7.612, 1.867, 16.536], [3.431, 6.586, 14.37], [9.912, 6.751, 14.803], [5.525, 9.777, 13.657], [0.595, 2.913, 16.48], [2.622, 9.325, 17.182], [10.721, 4.568, 14.662], [3.943, 0.478, 14.74]]}, "run_times": ["melt and quench of 2 cells with the learned potential PET-MAD, 64 runs (163 atoms): 2,073 to 5,103 s each on 4 vCPUs (AMD EPYC, Intel Xeon).", "r²SCAN relaxation in VASP, 128 runs (163 atoms): 1,079 to 4,768 s each on 16 vCPUs (AMD EPYC, Intel Xeon).", "HSE06 single point in VASP, 4 runs (163 atoms): 1,829 to 2,457 s each on 16 vCPUs (AMD EPYC, Intel Xeon)."]}